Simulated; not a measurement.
{"formula": "PdPtCuGa", "space_group": "F-43m", "property": "Bader charges", "method": {"name": "r²SCAN, with Bader's analysis of the density", "program": "our DFT code", "known_error": "In our tests on over 100 crystals, our DFT code's and VASP's mean charges of an element differed by 0.01 e in the median, and by about 0.3 e at most, in perchlorates, where our DFT code's match a calculation with all the electrons."}, "notes": ["A Bader charge is not an oxidation state: in a salt it's usually smaller, and in an alloy it also counts how the atoms share the space.", "Our own script averages the atoms' charges, and gives any maximum of the density on a bond between two like atoms of a non-metal or metalloid to those atoms.", "Electrons between the atoms, as in an electride, count as an atom's unless the density has a maximum there.", "The values leave out spin–orbit coupling."], "structure": {"cell": {"a": 6.045}, "sites": [["Pd", "4a", 0, 0, 0], ["Pt", "4b", 0.5, 0.5, 0.5], ["Cu", "4c", 0.25, 0.25, 0.25], ["Ga", "4d", 0.75, 0.75, 0.75]], "relaxed_in": "r²SCAN", "starting_structure": "a calculated one from the Alexandria database"}, "values": {"mean_charges_e": {"Pd": -0.3, "Pt": -0.8, "Cu": 0.32, "Ga": 0.79}, "mean_basin_volumes_Å3": {"Pd": 15.4, "Pt": 18.5, "Cu": 10.4, "Ga": 10.8}}, "ground_state": {"method": "r²SCAN", "program": "our DFT code", "energy_above_hull_meV_per_atom": 24, "magnetic_order": "none"}, "notes_on_the_results": {"notes": ["The remaining notes are on the crystal's structure and ground state.", "The crystal lies 24 meV per atom above another structure of this formula, one from our own calculations in space group I-4m2."]}, "run_times": {"this_property": ["Our DFT code, r²SCAN single point with Bader charges (4 atoms, 16×16×16 k-mesh): 23 s on 4 vCPUs (Intel Xeon)."]}}